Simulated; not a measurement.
{"formula": "CaZrZn2", "space_group": "P4/mmm", "property": "relaxed structure and formation energy", "method": {"name": "r²SCAN", "program": "dft", "known_error": "On alloys and other crystals with few anions or none in our tests, it missed measured formation enthalpies by 0.05 eV per atom and volumes by 1.5% on average. Its competing phases and elements may have used any of our builds. Put on one zero, their energies agreed within 0.13 meV per atom in nine of ten, but about one magnetic run in fifty ended in another state."}, "notes": ["A learned potential took the relaxation's first steps, and DFT finished it. No distortion of lower symmetry was looked for, except any that an order of spins or orbitals brings, so the crystal may be unstable against one.", "The hull is built from a list of measured and predicted phases of these elements, in the same method. Most of those were relaxed by a learned potential and then loosely by DFT, which in a few left the potential's cell as it was.", "In our tests the cohesive energies of 22 transition metals missed by 0.4 eV per atom on average, and a compound carries its elements' errors in proportion.", "The states at the Fermi level are averaged over about 0.1 eV.", "Our list of phases has no other structure of this formula, so none was compared."], "values": {"formation_energy_eV_per_atom": -0.237, "energy_above_hull_meV_per_atom": 50, "cohesive_energy_eV_per_atom": 2.92, "band_gap_eV": 0.0, "states_at_fermi_level_per_eV_per_atom": 0.41, "unenhanced_sommerfeld_coefficient_mJ_per_K2_per_mol_of_atoms": 0.97, "density_g_per_cm3": 5.2, "volume_Å3_per_atom": 20.9, "magnetic_order": "none", "dimensions_of_bonding": 3, "is_polar": false, "nearest_neighbours_Å": {"Zr–Zn": 2.86, "Ca–Zn": 3.17}, "neighbours": {"Ca": "8 Zn at 3.17 Å, 4 Ca at 3.46 Å and 2 Zr at 3.50 Å", "Zr": "8 Zn at 2.86 Å, 4 Zr at 3.46 Å and 2 Ca at 3.50 Å", "Zn": "4 Zr at 2.86 Å, 1 Zn at 2.97 Å and 4 Ca at 3.17 Å"}, "lowest_mixture_of_other_formulas": [{"formula": "ZrZn", "space_group": "Pm-3m", "share_of_atoms": 0.5, "formation_energy_eV_per_atom": -0.322, "structure_is_from": "the Materials Project"}, {"formula": "CaZn", "space_group": "Pnma", "share_of_atoms": 0.5, "formation_energy_eV_per_atom": -0.252, "structure_is_by_analogy": true}], "energy_above_that_mixture_meV_per_atom": 50}, "structure": {"cell": {"a": 3.458, "c": 6.994}, "sites": [["Ca", "1a", 0, 0, 0], ["Zr", "1b", 0, 0, 0.5], ["Zn", "2h", 0.5, 0.5, 0.2879]], "relaxed_in": "r²SCAN", "before_relaxation": {"source": "a calculated one from the Alexandria database", "space_group": "P4/mmm", "cell": {"a": 3.47, "c": 7.076}, "sites": [["Ca", "1a", 0, 0, 0], ["Zr", "1b", 0, 0, 0.5], ["Zn", "2h", 0.5, 0.5, 0.285]]}}, "notes_on_the_results": {"notes": ["The formation energy is relative to fcc Ca, ω-Zr (lower in r²SCAN than its usual form) and hcp Zn.", "No lower state came from starting with parallel or opposed spins."]}, "run_times": {"relaxation_and_ground_state": ["The learned potential PET-MAD, first guess at the structure, which DFT may not use (4 atoms): 15 s on 4 vCPUs (Intel Xeon).", "r²SCAN single point, 11 runs: from 5 s (4 atoms, 392 k-points, light settings) to 11 s (8 atoms, 192 k-points, spin-polarised, light settings) on 4 vCPUs (AMD EPYC), summing to 94 s.", "r²SCAN relaxation (4 atoms, 432 k-points, 6 steps): 12 s on 4 vCPUs (AMD EPYC).", "r²SCAN relaxation (4 atoms, 2,560 k-points, 5 steps): 14 s on 16 vCPUs (AMD EPYC).", "r²SCAN single point with band energies (4 atoms, 512 k-points, bands at 228 k-points): 10 s on 4 vCPUs (AMD EPYC).", "Together these used 12 vCPU-minutes."]}}